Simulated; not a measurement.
{"formula": "ZnGeAs2", "space_group": "I-42d", "property": "relaxed structure and ground state", "method": {"name": "PBE0", "program": "dft", "in_general": "The crystal is relaxed with density functional theory in a plane-wave PAW code, using PBE0, a hybrid functional with a quarter of exact exchange, with spin. DFT starts from a learned potential's guess (PET-MAD or PET-OMat) where that lies near the starting structure, and from the starting structure too where the guess goes far. A few collinear magnetic orders are tried wherever a moment survives, and the relaxation keeps the starting symmetry unless such an order lowers it. All this is at 0 K, for perfectly ordered crystals, without zero-point energy, spin–orbit coupling, a Hubbard U or long-range dispersion forces. Here r²SCAN relaxes each crystal first and searches its magnetic orders. PBE0 then relaxes it again on a coarser k-mesh, and its energy is corrected to the usual mesh by the change that r²SCAN shows between the two. In HSE06, where we tested it, that leaves an error of about 2 meV per atom in an insulator, and up to 20 in a metal. Where both functionals give a crystal no moments and a gap of over 0.15 eV, and r²SCAN shows that the coarser mesh displaces its structure, that is corrected in the same way."}, "structure": {"cell": {"a": 5.696, "c": 11.196}, "sites": [["Zn", "4a", 0, 0, 0], ["Ge", "4b", 0, 0, 0.5], ["As", "8d", 0.254, 0.25, 0.125]], "relaxed_in": "PBE0", "starting_structure": "a measured one from the Crystallography Open Database", "before_relaxation": {"space_group": "I-42d", "cell": {"a": 5.67, "c": 11.15}, "sites": [["Zn", "4a", 0, 0, 0], ["Ge", "4b", 0, 0, 0.5], ["As", "8d", 0.264, 0.25, 0.125]]}}, "values": {"volume_Å3_per_atom": 22.7, "density_g_per_cm3": 5.26, "formation_energy_eV_per_atom": -0.229, "band_gap_eV": 1.57, "least_direct_gap_eV": 1.57, "magnetic_order": "none"}, "measured": ["Measured at an unlisted temperature: a = 5.670 Å and c = 11.150 Å (Pfister, Acta Crystallographica 11, 221, 1958; COD 2310650). The relaxed volume is 1.3% larger. In the measured cell, the relaxed fractional coordinates put every atom within 0.06 Å of its measured place."], "notes_on_the_results": {"notes": ["Relaxed ZnGeAs₂: space group I-42d, 8 atoms in the primitive cell, 22.70 Å³ per atom, 5.26 g/cm³", "Neighbours: Zn has 4 As at 2.47 Å [ZnAs₄ tetrahedron]. Ge has 4 As at 2.44 Å [GeAs₄ tetrahedron]. As has 2 Ge at 2.44 Å and 2 Zn at 2.47 Å. The shortest Zn–Zn distance is 3.99 Å, Zn–Ge 3.99 Å and Ge–Ge 3.99 Å.", "Formation energy: −0.229 eV per atom, from hcp Zn (space group P6_3/mmc), Ge (space group Fd-3m) and grey As (space group R-3m).", "Magnetism: no moments.", "r²SCAN had relaxed the crystal to 22.53 Å³ per atom.", "Band gap (PBE0): 1.57 eV, direct, at Γ. On this structure r²SCAN's gap is 0.57 eV, and direct."]}, "run_times": {"this_calculation": ["r²SCAN single point, 5 runs (8 atoms): from 16 s (75 k-points) to 38 s (75 k-points, spin-polarised) on 4 vCPUs (Intel Xeon), summing to 2.4 min.", "r²SCAN relaxation (8 atoms, 5×5×5 k-mesh, 3 steps): 27 s on 4 vCPUs (Intel Xeon).", "PBE0 relaxation (8 atoms, 75 k-points, 4 steps): 5.9 min on 16 vCPUs (Intel Xeon).", "r²SCAN single point with band energies, 2 runs (8 atoms, 147 k-points): 14 s (bands at 13 k-points) and 74 s (bands at 70 k-points) on 4 vCPUs (Intel Xeon).", "PBE0 single point (8 atoms, 75 k-points): 24 s on 16 vCPUs (Intel Xeon).", "PBE0 single point with band energies (8 atoms, 75 k-points, bands at 2 k-points): 42 s on 16 vCPUs (Intel Xeon).", "Together these used 2.2 vCPU-hours."]}}